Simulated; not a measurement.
{"material": "amorphous Ge₂₅Sb₉Se₆₁Te₅", "family": "selector and phase-change alloys", "design": {"base": "Se", "second": "Ge", "second_percent": 25, "third": "Sb", "third_percent": 9, "fourth": "Te", "fourth_percent": 5}, "nominal_atomic_percent": {"Ge": 25.0, "Sb": 9.0, "Se": 61.0, "Te": 5.0}, "method": "One cell of this glass, which learned potentials quenched from the melt and DFT then relaxed. One cell's values scatter about the glass's. The melts were cooled under a load, which was chosen to bring six trial glasses near their measured densities. So fast a quench leaves more disorder than a real glass has, and the composition may really crystallise or unmix. VASP then calculated the cells in r²SCAN+rVV10 at one k-point, without spin. A cell counts as relaxed if no force is over 0.15 eV/Å. A learned potential proposes how the ions follow a strain or a field, and directions in which it slides are pinned. That can leave one cell's modulus a fifth too high. The moduli are Voigt's averages, an upper bound. Neighbours are counted within 0.4 Å of the sum of their covalent radii but not across four-membered rings, and their means are over the atoms. The mean bond length averages each kind of bond's median. The formation energy is from the elements' crystals and molecules, whose runs had their own cutoff and k-meshes, with no correction. The electrons' responses are plain r²SCAN's. The spectrum is of independent electrons on a finer mesh, with the empty bands raised by HSE06's shift. Tauc's line is fitted where α is 100,000 to 400,000 per cm. The index is at 1550 nm, from that spectrum alone. The index leaves out the defects' absorption, below the Tauc gap or under 0.25 eV in r²SCAN. A nearly gapless cell's index can be a fifth from the others'.", "check_against_measurements": {"summary": "Against measurements on chalcogenide films and glasses, this method's mean error, and its root-mean-square error in a change, were: density 3% low and 4% (32 cases, and 1 with no value); Young's modulus 14% low and 20% (32 cases); index 7% high and 11% (18 cases); dielectric constant κ 4% high and 24% (8 cases, and 2 with no value); Tauc gap 22% low and 29% (27 cases). Over amorphous materials of all sorts, they were 1% high and 2% for 50 bond lengths, and 1% high and 13% for 53 coordination numbers. Between like materials the Tauc gap did no better than predicting no change. There were too few cases to judge dielectric constant κ. No formation energy or thermal conductivity was compared.", "properties": {"density": {"bar": "met", "least_change_taken_as_resolved": "10%"}, "Young's modulus": {"bar": "missed, with an error in a change of 20%, against a bar of 13% and 44% for predicting no change", "least_change_taken_as_resolved": "22%"}, "refractive index": {"bar": "missed, with an error in a change of 11%, against a bar of 3.5% and 22% for predicting no change", "least_change_taken_as_resolved": "13%"}, "mean bond length": {"bar": "missed, with an error in a change of 2.7% among films, against a bar of 2% and 22% for predicting no change", "least_change_taken_as_resolved": "4%"}, "mean coordination number": {"bar": "missed, with an error in a change of 13% (15% among films), against a bar of 10% and 69% for predicting no change", "least_change_taken_as_resolved": "17%"}}, "failed": {"Tauc gap, between like materials": "an error in a change of 29%, against a bar of 9% and 24% for predicting no change"}}, "atoms_in_the_cell": {"Ge": 25, "Sb": 10, "Se": 62, "Te": 5}, "density_g_per_cm3": 4.52, "youngs_modulus_gpa": 16.335, "mean_coordination": 2.608, "mean_bond_length_angstrom": 2.456, "formation_energy_ev_per_atom": -0.19, "static_dielectric_constant": 11.521, "refractive_index": 2.667, "tauc_gap_ev": 1.691, "bulk_modulus_gpa": 12.991, "shear_modulus_gpa": 6.329, "electronic_dielectric_constant": 6.949, "hse06_gap_between_levels_at_gamma_ev": 1.526, "failures": [], "structure_from_the_learned_potential": {"cubic_cell_side_angstrom": 14.77, "positions_angstrom": {"Ge": [[14.02, 14.468, 8.374], [6.226, 3.531, 8.741], [1.478, 0.002, 5.151], [7.898, 13.814, 11.304], [6.505, 6.07, 13.268], [1.369, 1.266, 10.859], [9.082, 5.708, 4.218], [6.466, 11.554, 5.863], [2.492, 9.191, 9.654], [9.272, 2.1, 10.112], [10.897, 8.874, 4.367], [8.834, 12.112, 13.744], [4.003, 4.349, 1.019], [7.801, 5.239, 0.978], [11.614, 0.664, 14.367], [4.851, 8.411, 11.203], [13.459, 8.399, 13.259], [12.402, 6.98, 9.994], [3.288, 14.073, 13.421], [11.613, 9.357, 1.36], [2.888, 11.165, 12.539], [10.409, 9.504, 11.661], [2.131, 7.403, 6.541], [12.968, 3.134, 9.732], [7.677, 14.687, 7.692]], "Sb": [[4.402, 14.46, 3.497], [6.139, 4.617, 5.14], [0.681, 6.042, 1.964], [12.897, 11.622, 5.933], [0.294, 1.855, 2.231], [0.178, 4.843, 5.616], [9.829, 8.73, 8.159], [3.44, 10.443, 4.991], [13.539, 12.455, 2.374], [2.34, 6.961, 13.839]], "Se": [[3.348, 1.438, 5.13], [14.239, 1.078, 4.576], [9.426, 10.653, 9.852], [9.905, 5.354, 2.03], [3.042, 7.024, 10.475], [8.337, 4.612, 13.507], [3.189, 6.968, 1.591], [12.294, 11.385, 0.357], [1.125, 9.185, 7.772], [7.658, 1.344, 11.667], [6.166, 1.707, 7.168], [14.12, 6.774, 11.613], [12.633, 10.243, 11.96], [14.545, 14.267, 10.657], [4.565, 3.047, 10.394], [3.854, 1.184, 1.414], [13.418, 1.911, 7.717], [12.268, 5.081, 8.549], [11.783, 7.475, 14.686], [4.713, 10.033, 9.496], [2.038, 5.19, 7.396], [3.798, 13.025, 11.361], [10.282, 7.166, 11.085], [9.822, 0.7, 8.273], [9.107, 9.737, 13.658], [8.383, 4.192, 9.515], [7.059, 6.896, 4.241], [10.107, 13.21, 12.036], [2.107, 13.186, 3.485], [5.219, 14.695, 14.687], [5.731, 5.529, 7.61], [2.03, 1.283, 13.157], [11.349, 2.278, 11.267], [4.319, 12.101, 6.811], [7.366, 9.633, 6.758], [12.189, 3.058, 14.514], [2.074, 12.275, 14.456], [0.843, 4.837, 14.454], [6.656, 12.54, 12.854], [12.489, 8.669, 8.372], [6.746, 7.329, 0.496], [4.421, 9.474, 13.311], [1.248, 13.696, 7.279], [13.694, 14.587, 0.871], [12.238, 12.924, 8.075], [1.719, 4.163, 3.548], [0.368, 7.358, 4.944], [6.903, 13.104, 9.255], [11.68, 13.012, 4.091], [1.136, 10.362, 11.189], [9.5, 9.283, 2.499], [5.621, 10.973, 3.669], [10.867, 6.753, 5.42], [10.426, 10.524, 6.108], [8.569, 3.717, 5.356], [0.498, 8.886, 14.68], [6.282, 3.741, 1.926], [4.273, 8.087, 5.898], [13.01, 9.181, 3.319], [4.455, 4.871, 13.327], [6.859, 7.231, 11.227], [7.797, 13.566, 5.587]], "Te": [[9.024, 12.899, 1.47], [0.312, 3.622, 11.094], [12.81, 3.536, 2.163], [3.293, 1.208, 9.067], [9.418, 0.788, 1.136]]}}, "structure_relaxed_by_dft": {"cubic_cell_side_angstrom": 14.655, "positions_angstrom": {"Ge": [[13.857, 14.29, 8.386], [6.124, 3.481, 8.673], [1.408, 14.631, 5.186], [7.823, 13.692, 11.242], [6.538, 6.127, 13.073], [1.374, 1.218, 10.828], [9.019, 5.583, 4.168], [6.506, 11.491, 5.767], [2.497, 9.224, 9.507], [9.171, 2.113, 10.13], [10.854, 8.732, 4.3], [8.769, 12.028, 13.712], [3.915, 4.344, 0.85], [7.748, 5.19, 0.925], [11.339, 0.728, 14.335], [4.851, 8.435, 11.076], [13.334, 8.361, 13.115], [12.336, 6.927, 9.903], [3.281, 13.986, 13.399], [11.495, 9.274, 1.263], [2.83, 11.086, 12.476], [10.281, 9.439, 11.549], [2.155, 7.365, 6.457], [12.854, 3.087, 9.683], [7.638, 14.578, 7.647]], "Sb": [[4.396, 14.277, 3.611], [6.014, 4.54, 5.077], [0.625, 5.982, 1.935], [12.857, 11.507, 5.92], [0.325, 1.826, 2.204], [0.133, 4.83, 5.511], [9.757, 8.586, 8.069], [3.484, 10.332, 4.888], [13.463, 12.348, 2.319], [2.258, 6.979, 13.645]], "Se": [[3.279, 1.397, 5.198], [14.113, 1.119, 4.567], [9.277, 10.535, 9.72], [9.854, 5.22, 1.987], [3.089, 7.032, 10.251], [8.31, 4.591, 13.329], [3.162, 6.907, 1.49], [12.18, 11.317, 0.289], [1.168, 9.234, 7.595], [7.597, 1.328, 11.707], [6.1, 1.678, 7.079], [14.028, 6.689, 11.539], [12.515, 10.177, 11.785], [14.382, 14.153, 10.682], [4.493, 2.946, 10.335], [3.908, 1.153, 1.562], [13.312, 1.843, 7.68], [12.164, 5.019, 8.483], [11.68, 7.369, 14.507], [4.711, 10.116, 9.421], [1.912, 5.194, 7.381], [3.745, 12.947, 11.31], [10.218, 7.084, 10.995], [9.762, 0.688, 8.321], [9.024, 9.647, 13.58], [8.262, 4.183, 9.48], [7.014, 6.801, 4.182], [10.03, 13.07, 11.953], [2.053, 13.051, 3.525], [5.236, 14.541, 0.006], [5.638, 5.48, 7.532], [2.022, 1.321, 13.132], [11.264, 2.276, 11.267], [4.33, 12.065, 6.663], [7.33, 9.531, 6.651], [12.111, 3.092, 14.445], [2.023, 12.185, 14.403], [0.821, 4.807, 14.292], [6.589, 12.423, 12.804], [12.428, 8.593, 8.267], [6.77, 7.332, 0.455], [4.36, 9.377, 13.24], [1.137, 13.436, 7.246], [13.521, 14.514, 0.862], [12.094, 12.733, 8.08], [1.764, 4.144, 3.535], [0.401, 7.347, 4.845], [6.77, 13.039, 9.202], [11.66, 12.928, 4.106], [1.097, 10.296, 11.079], [9.409, 9.123, 2.468], [5.667, 10.904, 3.564], [10.839, 6.61, 5.354], [10.397, 10.375, 6.05], [8.444, 3.603, 5.292], [0.458, 8.879, 14.57], [6.176, 3.705, 1.813], [4.342, 8.022, 5.91], [12.931, 9.049, 3.184], [4.451, 4.989, 13.076], [6.904, 7.339, 11.063], [7.862, 13.492, 5.536]], "Te": [[8.974, 12.787, 1.557], [0.364, 3.595, 10.958], [12.749, 3.546, 2.204], [3.259, 1.076, 9.017], [9.226, 0.853, 1.342]]}}, "run_times": ["melt and quench on a learned NEP in LAMMPS, and an anneal on PET-MAD-S 1.6, 6 runs (98 to 102 atoms): 787 to 968 s each on 4 vCPUs (AMD EPYC, Intel Xeon).", "r²SCAN+rVV10 relaxation in VASP, 6 runs (98 to 102 atoms): 492 to 1,475 s each on 16 vCPUs (AMD EPYC, Intel Xeon).", "r²SCAN response to a field in VASP, 4 runs (98 to 102 atoms): 1,238 to 4,480 s each on 16 vCPUs (AMD EPYC, Intel Xeon).", "r²SCAN+rVV10 force constants in VASP, 4 runs (98 to 102 atoms): 678 to 826 s each on 16 vCPUs (AMD EPYC).", "r²SCAN+rVV10 elastic constants in VASP, 6 runs (98 to 102 atoms): 707 to 1,799 s each on 16 vCPUs (AMD EPYC, Intel Xeon).", "HSE06 levels in VASP, 4 runs (98 to 102 atoms): 159 to 400 s each on 16 vCPUs (AMD EPYC, Intel Xeon).", "r²SCAN optical spectrum in VASP, 4 runs (98 to 102 atoms): 576 to 636 s each on 16 vCPUs (AMD EPYC)."]}